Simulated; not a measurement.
{"material": "TaV₂ on 4H-SiC(0001)", "family": "contacts to silicon carbide", "design": {"semiconductor": "4H-SiC", "face": "(0001)", "contact": "TaV2"}, "name": "TaV₂ on 4H-SiC(0001)", "semiconductor": "4H-SiC", "semiconductor_face": "(0001)", "contact": "TaV2", "contact_structure": "relaxed from COD 1527465", "contact_space_group": "Fd-3m", "spin": "none, so any magnetic order is left out", "terminating_element": null, "segregated_element": null, "method": "Periodic cells of alternating semiconductor and contact, each with two interfaces and its own orientation of the contact, which takes the strain. The learned potential PET-MAD chose each cell's endings and arrangement. Our DFT code then relaxed all but the semiconductor's middle in r²SCAN (PAW, 480 eV). A barrier joins r²SCAN's Fermi level to the bulk's HSE06 band edges through the electrostatic potential in that middle, with spin–orbit coupling in the valence edge. It is the named face's, and the interface energy is the mean of that face's and the opposite one's. The interface energy is against the bulk semiconductor and the strained contact, whose strain energy is the learned potential's, at the chemical potentials given, and against the pure element for any added atoms. A relaxation has settled once its forces are under 0.12 eV/Å and the next step promises under 0.03 eV, or once they are under 0.35 eV/Å and two steps have gained under 0.03 eV.", "check_against_measurements": {"summary": "This method failed its comparison with measurements on such contacts. Against 8 published barriers of cleanly laid or reacted contacts on bare 6H-SiC, it was 0.39 eV off (root mean square), and 0.18 eV too high on average. Seven more, on oxygen-covered 3C-SiC, were 0.71 eV too low. Over all 15, the difference between two contacts was 0.51 eV off, which is worse than the 0.41 eV of predicting none, and had the right sign in only 12 of 23 pairs that differ by 0.2 eV or more. Most compounds, and interface energies, are unchecked. The calculated gaps are 0.11 to 0.14 eV under the measured ones in Hara's thesis (Kyoto University). So these values are this method's, and aren't known to be a real contact's.", "properties": {}}, "notes": ["with one cell, the barrier is that of the arrangement found, and another search could give a different one", "on this polar face the barrier is rough, as the potential's slope in the semiconductor's middle is followed in a straight line to the face", "every interface is clean and at 0 K; the search lets the outer 3 to 4 Å of each crystal mix, which for a reactive metal can take up most or all of the contact, as that may be only 11 Å thick", "the search is short and can miss the lowest arrangement, and the barriers have no image lowering or band bending", "the k-mesh is shifted to leave out the zone's centre, so states at a band's very edge aren't sampled; a negative barrier means that the Fermi level lies in the band, and its size is rough", "VASP supplied the band edges' small steps from the k-mesh to the true extrema, and the spin–orbit shift", "the search could add or remove outer atoms, so the element that meets the contact needn't be the one that usually ends this face"], "electron_barrier_eV": 1.4, "hole_barrier_eV": 1.73, "hse06_band_gap_eV": 3.14, "interface_energy_J_per_m2": 0.37, "values_are": "means over the cells", "cells_without_a_result": 0, "barrier_standard_error_eV": 0.27, "barrier_standard_error_is": "from the 0.27 eV by which such a contact's cells usually scatter", "chemical_potentials_against_the_elements_eV": {"Si": -0.36, "C": -0.36, "Ta": -0.18, "V": -0.09}, "cells": [{"contact_face": "(111)", "contact_strains_percent": [6.1, 6.1], "area_angstrom2": 24.6, "formula": "C24Si26Ta7V12", "electron_barrier_eV": 1.4, "hole_barrier_eV": 1.73, "interface_energy_J_per_m2": 0.37, "rough_electron_barrier_at_the_opposite_face_eV": 1.75, "k_mesh": [6, 6, 1], "largest_force_eV_per_angstrom": 0.109, "relaxation_settled": true, "thickest_mixed_layer_angstrom": 0.0, "contact_atoms": 19, "contact_atoms_over_3.6_angstrom_from_the_semiconductors": 12, "structure_from_the_learned_potential": {"lattice_angstrom": [[0.0, 5.327, 0.0], [-4.614, -2.664, 0.0], [1.538, 0.89, 33.695]], "species": ["Ta", "V", "V", "V", "Ta", "Si", "Si", "C", "C", "C", "Si", "Si", "Si", "C", "C", "C", "Si", "Si", "Si", "C", "C", "C", "Si", "Si", "Si", "C", "C", "C", "Si", "Si", "Si", "C", "C", "C", "Si", "Si", "Si", "C", "C", "C", "Si", "Si", "Si", "C", "C", "C", "Si", "Si", "Si", "C", "C", "C", "Si", "Si", "Si", "Ta", "V", "Ta", "V", "V", "V", "Ta", "V", "Ta", "V", "V", "V", "Ta", "V"], "cartesian_positions_angstrom": [[-3.074, 1.774, -13.041], [-0.773, 0.43, -11.601], [-3.065, -0.888, -11.597], [-0.776, 3.113, -11.599], [-3.073, 1.77, -10.197], [-4.62, -0.894, -9.7], [-1.54, -0.888, -9.689], [-3.076, 1.774, -7.949], [-4.615, -0.89, -7.827], [-1.538, 4.438, -7.82], [-4.588, 0.9, -7.252], [-3.077, 3.52, -7.251], [-1.564, 0.902, -7.251], [-1.543, 0.891, -5.352], [-3.076, -1.783, -5.352], [-4.607, 0.89, -5.352], [-4.613, -0.889, -4.728], [-1.538, 4.439, -4.729], [-3.076, 1.775, -4.72], [-4.614, -0.888, -2.836], [-1.538, 4.44, -2.836], [-3.076, 1.776, -2.836], [-3.076, 0.0, -2.205], [0.0, 0.0, -2.205], [-1.538, 2.664, -2.205], [-3.076, 0.0, -0.312], [0.0, 0.0, -0.312], [-1.538, 2.664, -0.312], [-4.614, -0.888, 0.312], [-1.538, 4.44, 0.312], [-3.076, 1.776, 0.312], [-4.614, -0.888, 2.199], [-1.538, 4.44, 2.199], [-3.076, 1.776, 2.199], [-1.538, 0.888, 2.83], [-3.076, -1.776, 2.83], [-4.614, 0.888, 2.83], [-1.539, 0.887, 4.73], [-3.076, -1.773, 4.73], [-4.611, 0.888, 4.729], [-4.618, -0.888, 5.348], [-1.534, 4.437, 5.348], [-3.074, 1.782, 5.349], [-3.074, 1.787, 7.246], [-1.53, 4.436, 7.246], [-0.007, 1.775, 7.246], [-3.075, 0.002, 7.83], [-4.613, 2.666, 7.878], [-1.537, 2.666, 7.896], [-3.077, 0.002, 9.697], [-4.616, 2.665, 9.788], [-1.54, 2.666, 9.81], [-3.102, 1.721, 10.399], [-4.553, -0.88, 10.4], [-1.576, -0.836, 10.4], [-1.537, 2.667, 12.273], [-4.61, 2.666, 12.284], [-3.071, 0.005, 12.858], [-0.748, 4.011, 14.409], [-3.093, 2.676, 14.41], [-0.763, 1.31, 14.408], [-3.071, 0.002, 15.804], [-1.537, 2.666, 16.307], [0.002, 5.329, 16.771], [-2.308, 1.332, 18.253], [-2.307, 3.998, 18.253], [0.004, 2.665, 18.257], [-4.611, 2.666, 19.696], [-3.075, -0.002, 20.177]]}, "structure_relaxed_in_r2scan": {"lattice_angstrom": [[0.0, 5.327, 0.0], [-4.614, -2.664, 0.0], [1.541, 0.892, 33.687]], "species": ["Ta", "V", "V", "V", "Ta", "Si", "Si", "C", "C", "C", "Si", "Si", "Si", "C", "C", "C", "Si", "Si", "Si", "C", "C", "C", "Si", "Si", "Si", "C", "C", "C", "Si", "Si", "Si", "C", "C", "C", "Si", "Si", "Si", "C", "C", "C", "Si", "Si", "Si", "C", "C", "C", "Si", "Si", "Si", "C", "C", "C", "Si", "Si", "Si", "Ta", "V", "Ta", "V", "V", "V", "Ta", "V", "Ta", "V", "V", "V", "Ta", "V"], "cartesian_positions_angstrom": [[-3.073, 1.781, -13.01], [-0.781, 0.422, -11.572], [-3.054, -0.885, -11.571], [-0.778, 3.128, -11.571], [-3.076, 1.774, -10.209], [-4.616, -0.892, -9.688], [-1.538, -0.889, -9.668], [-3.077, 1.774, -7.953], [-4.614, -0.89, -7.828], [-1.539, 4.438, -7.818], [-4.592, 0.898, -7.248], [-3.078, 3.525, -7.248], [-1.56, 0.9, -7.247], [-1.544, 0.892, -5.348], [-3.077, -1.784, -5.348], [-4.607, 0.89, -5.348], [-4.614, -0.888, -4.728], [-1.538, 4.439, -4.729], [-3.076, 1.775, -4.718], [-4.614, -0.888, -2.836], [-1.538, 4.44, -2.836], [-3.076, 1.776, -2.836], [-3.076, 0.0, -2.205], [0.0, 0.0, -2.205], [-1.538, 2.664, -2.205], [-3.076, 0.0, -0.312], [0.0, 0.0, -0.312], [-1.538, 2.664, -0.312], [-4.614, -0.888, 0.312], [-1.538, 4.44, 0.312], [-3.076, 1.776, 0.312], [-4.614, -0.888, 2.199], [-1.538, 4.44, 2.199], [-3.076, 1.776, 2.199], [-1.538, 0.888, 2.83], [-3.076, -1.776, 2.83], [-4.614, 0.888, 2.83], [-1.539, 0.887, 4.726], [-3.076, -1.773, 4.726], [-4.611, 0.888, 4.726], [-4.618, -0.889, 5.348], [-1.534, 4.437, 5.347], [-3.075, 1.782, 5.347], [-3.074, 1.785, 7.239], [-1.533, 4.435, 7.24], [-0.008, 1.774, 7.24], [-3.076, 0.001, 7.83], [-4.614, 2.664, 7.876], [-1.538, 2.665, 7.893], [-3.076, 0.002, 9.689], [-4.614, 2.665, 9.782], [-1.538, 2.665, 9.803], [-3.102, 1.717, 10.411], [-4.548, -0.88, 10.411], [-1.577, -0.833, 10.412], [-1.538, 2.665, 12.279], [-4.614, 2.664, 12.295], [-3.074, 0.001, 12.935], [-0.75, 4.02, 14.426], [-3.106, 2.667, 14.431], [-0.756, 1.303, 14.43], [-3.076, -0.002, 15.838], [-1.54, 2.663, 16.335], [0.002, 5.33, 16.807], [-2.304, 1.336, 18.258], [-2.303, 4.004, 18.26], [0.004, 2.672, 18.26], [-4.608, 2.675, 19.707], [-3.072, 0.009, 20.16]]}}], "notes_on_the_results": {"notes": ["the chemical potentials given are in the middle of the range that the two crystals allow; the search could add or remove atoms at those, as if from a reservoir, and the interface energy includes what that gained; had the two crystals been their only source, with pure elements left over, the same cells would give about 0.7 J/m², or less if those elements reacted in turn"]}, "run_times": ["structure search with the learned potential PET-MAD, 2 runs (69 to 178 atoms): 418 to 1,296 s each on 16 vCPUs (AMD EPYC).", "r²SCAN relaxation in our DFT code (69 atoms): 105 s on 16 vCPUs (Intel Xeon).", "r²SCAN single point in our DFT code (69 atoms): 161 s on 16 vCPUs (AMD EPYC)."]}